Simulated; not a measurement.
{"formula": "Ca2Co6P5", "space_group": "I4/mmm", "property": "surface energy and work function", "of": {"face": "(1 0 3)", "termination": "half a plane of P, with P at 0.38 Å and Co at 0.53 Å beneath it as cut"}, "method": {"name": "r²SCAN on a slab", "program": "dft", "known_error": "In our r²SCAN tests on four faces of Fe and Ni, work functions were 0.25 to 1.0 eV too low, and Fe's mean surface energy matched measurement; other magnets' are untested."}, "notes": ["The slab was started in the crystal's magnetic order, and no other was tried at the face.", "The surface stress is rough: in our test on one face of a metal, it went from 0.8 to 1.9 N/m with the mesh and the thickness.", "The moments are sizes, for each element's outermost atoms, however deep those lie. Each is within a sphere whose radius is about 0.4 of its atom's shortest bond, so a change in that bond at the face changes the value by that alone.", "The cut leaves half of one plane on each side, and a face that ends in a whole plane can have very different values.", "The slab is bare and stoichiometric. A learned potential (PET-OMat) chose its cut and starting positions, from which r²SCAN relaxed it. A reconstruction may have been missed, and no other thickness was tried.", "The remaining notes are on the crystal's structure and ground state.", "r²SCAN puts the magnetic metals Cr, Fe and Co too low in energy beside many of their compounds, so one that has been made can seem unstable, most of all where that element is among its competing phases.", "r²SCAN can give a metal moments that are too large, or that the real one lacks, and can choose the wrong order."], "caution": "Some of these results are doubtful; see the notes after them.", "values": {"surface_energy_J_per_m2": 1.43, "work_function_eV": 4.47, "tensile_surface_stress_averaged_over_directions_N_per_m": 0.2, "outer_atoms_move_out_from_slab_middle_A": {"P": -0.29}, "moment_within_spheres_of_topmost_atoms_μB": {"Co": {"least": 0.02, "greatest": 1.84}}, "their_moment_within_spheres_in_the_crystal_μB": {"Co": 0.03}}, "structure": {"cell": {"a": 3.745, "c": 24.58}, "sites": [["Ca", "4e", 0, 0, 0.1508], ["Co", "4d", 0, 0.5, 0.25], ["Co", "8g", 0, 0.5, 0.052], ["P", "2a", 0, 0, 0], ["P", "4e", 0, 0, 0.2962], ["P", "4e", 0, 0, 0.402]], "relaxed_in": "r²SCAN", "starting_structure": "a calculated one from the Open Quantum Materials Database", "slab": {"atoms": 104, "thickness_A": 13.6, "surface_cell": {"a": 3.74, "b": 27.03, "gamma": 90.0}}}, "ground_state": {"method": "r²SCAN", "program": "dft", "energy_above_hull_meV_per_atom": 21, "magnetic_order": "antiferromagnetic", "kind_of_order_is_decided_in_this_method": false}, "notes_on_the_results": {"notes": ["Relaxing forms new Co–P bonds of 2.27 Å in place of severed ones.", "It moves Co atoms by up to 1.8 Å, so the values are of a face that has rearranged, and may no longer end as it was cut.", "The cut breaks 15.8 Ca–P (2.95 Å), 15.8 Co–P (2.19 to 2.27 Å) and 13.8 Co–Co (2.56 to 2.65 Å) bonds per nm², besides 4.0 P–P (2.60 Å) contacts, for the two new faces together.", "Another cut of this face gives 1.48 J/m².", "The remaining notes are on the crystal's structure and ground state.", "The magnetic order is undecided, since the lowest states are too close to rank with confidence."]}, "run_times": {"this_property": ["The learned potential PET-OMat, first guess at the structure, which DFT may not use (26 atoms): 13 s on 4 vCPUs (AMD EPYC).", "The learned potential PET-OMat, screening and relaxations of candidate slabs, 5 runs: from 10 s (at most 96 atoms) to 2.1 min (at most 96 atoms, 4 faces) on 16 vCPUs, summing to 7.8 min.", "r²SCAN relaxation in a fixed cell, 6 runs (spin-polarised, cell with vacuum): from 2.9 min (26 atoms, 100 k-points, 8 steps) to 19 min (78 atoms, 20 k-points, 7 steps) on 16 vCPUs (Intel Xeon), summing to 64 min.", "r²SCAN single point, 10 runs (spin-polarised): from 2.6 min (26 atoms, 675 k-points) to 17 min (52 atoms, 121 k-points, cell with vacuum) on 16 vCPUs, summing to 65 min.", "Together these used 36 vCPU-hours.", "These runs were for 6 cuts of its faces together."]}}